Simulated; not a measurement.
{"formula": "Y2FeC", "space_group": "Immm", "property": "relaxed structure and formation energy", "method": {"name": "r²SCAN+rVV10", "program": "dft", "known_error": "On layered crystals in our tests, it missed measured formation enthalpies by 0.08 eV per atom and volumes by 1.9% on average. Its competing phases and elements may have used any of our builds. Put on one zero, their energies agreed within 0.13 meV per atom in nine of ten, but about one magnetic run in fifty ended in another state."}, "notes": ["A learned potential took the relaxation's first steps, and DFT finished it. No distortion of lower symmetry was looked for, except any that an order of spins or orbitals brings, so the crystal may be unstable against one.", "The hull is built from a list of measured and predicted phases of these elements, in the same method. Most of those were relaxed by a learned potential and then loosely by DFT, which in a few left the potential's cell as it was.", "In our tests the cohesive energies of 22 transition metals missed by 0.4 eV per atom on average, and a compound carries its elements' errors in proportion.", "The states at the Fermi level are averaged over about 0.1 eV.", "Our list of phases has no other structure of this formula, so none was compared.", "r²SCAN puts the magnetic metals Cr, Fe and Co too low in energy beside many of their compounds, so one that has been made can seem unstable, most of all where that element is among its competing phases. In our tests, the formation energies of CoSb, Co₂P, Zr₂Co, HfCo₂, FeGe, FeSi and Cr₃Si lay about 0.1 to 0.2 eV per atom above measured ones, but those of Pt's alloys with Cr or Fe (CrPt₃, FePt, FePt₃ and Fe₃Pt) lay about as far below.", "r²SCAN+rVV10 can give a metal moments that are too large, or that the real one lacks, and can choose the wrong order."], "values": {"formation_energy_eV_per_atom": -0.266, "energy_above_hull_meV_per_atom": 55, "cohesive_energy_eV_per_atom": 5.6, "band_gap_eV": 0.0, "states_at_fermi_level_per_eV_per_atom": 0.45, "unenhanced_sommerfeld_coefficient_mJ_per_K2_per_mol_of_atoms": 1.06, "density_g_per_cm3": 4.83, "volume_Å3_per_atom": 21.13, "magnetic_order": "antiferromagnetic", "kind_of_order_is_decided_in_this_method": true, "net_moment_μB_per_formula_unit": 0.0, "dimensions_of_bonding": 2, "is_polar": false, "nearest_neighbours_Å": {"Fe–C": 1.86, "Y–C": 2.44}, "neighbours": {"Y": "2 C at 2.44 Å (93° apart), 4 Fe at 3.07 Å and 3 Y (1 at 3.36 and 2 at 3.54 Å)", "Fe": "2 C at 1.86 Å (180° apart) and 8 Y at 3.07 Å", "C": "2 Fe at 1.86 Å (180° apart) and 4 Y at 2.44 Å [CFe₂Y₄ octahedron]"}, "shortest_distances_of_other_pairs_Å": {"Fe–Fe": 3.54}, "lowest_mixture_of_other_formulas": [{"formula": "Y2C", "space_group": "R-3m", "share_of_atoms": 0.75, "formation_energy_eV_per_atom": -0.428, "structure_is_from": "the Materials Project"}, {"formula": "Fe", "share_of_atoms": 0.25}], "energy_above_that_mixture_meV_per_atom": 55}, "structure": {"cell": {"a": 3.543, "b": 3.723, "c": 12.819}, "sites": [["Y", "4i", 0, 0, 0.3688], ["Fe", "2a", 0, 0, 0], ["C", "2d", 0.5, 0, 0.5]], "relaxed_in": "r²SCAN+rVV10", "before_relaxation": {"source": "a calculated one from the Alexandria database", "space_group": "Immm", "cell": {"a": 3.558, "b": 3.673, "c": 12.778}, "sites": [["Y", "4i", 0, 0, 0.3694], ["Fe", "2a", 0, 0, 0], ["C", "2d", 0.5, 0, 0.5]]}}, "notes_on_the_results": {"notes": ["The strongest bonds, judged by their lengths, form layers, and the shortest contact between those is Y–Y at 3.98 Å.", "The formation energy is relative to hcp Y (ferromagnetic in r²SCAN+rVV10, unlike the real metal; the moments lower that metal by about 40 meV per Y atom), ferromagnetic bcc Fe and graphite.", "The relaxed crystal is itself among the listed phases, one from Alexandria."]}, "run_times": {"relaxation_and_ground_state": ["The learned potential PET-OMat, first guess at the structure, which DFT may not use (4 atoms): 11 s on 4 vCPUs (AMD EPYC).", "r²SCAN+rVV10 single point, 12 runs: from 7 s (4 atoms, 392 k-points, light settings) to 24 s (8 atoms, 196 k-points, spin-polarised, light settings) on 4 vCPUs, summing to 2.6 min.", "r²SCAN+rVV10 single point, 9 runs (spin-polarised): from 8 s (8 atoms, 200 k-points, light settings) to 49 s (16 atoms, 144 k-points, light settings) on 16 vCPUs (AMD EPYC), summing to 2.3 min.", "r²SCAN+rVV10 relaxation, 4 runs (spin-polarised): from 10 s (4 atoms, 480 k-points, 5 steps) to 29 s (4 atoms, 2,688 k-points, 6 steps) on 16 vCPUs (AMD EPYC), summing to 77 s.", "r²SCAN+rVV10 single point with band energies (8 atoms, 540 k-points, bands at 348 k-points, spin-polarised): 24 s on 16 vCPUs (AMD EPYC).", "Together these used 76 vCPU-minutes."]}}